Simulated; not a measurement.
{"formula": "FrSc(SeO4)2", "space_group": "P-3", "property": "point defect", "of": {"defect": "N on O's site", "site": ["O", "6g", 0.0678, 0.3486, 0.3646]}, "method": {"name": "r²SCAN supercell at one k-point, searched from several starting structures in PBEsol, corrected for its size, and set against HSE06's band edges", "program": "VASP 6.6.1, with our DFT code for the band edges and the permittivity, and pydefect 0.10.1 for the correction", "known_error": "Twenty-four acceptors' levels were 0.26 eV from measured ones on average, and mostly too deep; formation energies were 0.5 eV off for Schottky and Frenkel pairs, nearly all in halides, and a like calculation of neutral oxygen vacancies was 0.8 eV off."}, "notes": ["The band edges are HSE06's, by our DFT code, 6.2 eV apart. Aligned by the mean electrostatic potential, HSE06's valence-band top lies 0.83 eV below r²SCAN's, and its conduction-band bottom 0.55 eV above r²SCAN's, whose gap is 4.83 eV with the supercell's settings. These values leave out spin–orbit coupling, which narrows the ground state's gap by 0.04 eV. Unless it is said below, a deep level stays put while those edges move, so its depth changes by that edge's shift.", "Only the nearest neighbours are listed, so longer bonds may be left out.", "The remaining notes are on the crystal's structure and ground state.", "Nearly all the compounds of Fr from which the hull is built are copies of like elements' compounds, so a missing competing phase is likelier than usual.", "The gap in r²SCAN is typically 20 to 30% too narrow, by our tests."], "caution": "Some of these results are doubtful; see the notes after them.", "values": {"stable_charges": null, "transition_levels": null, "formation_energy_with_fermi_level_at_valence_band_top_eV": null, "formation_energy_with_fermi_level_in_mid_gap_eV": null}, "structure": {"cell": {"a": 5.263, "c": 9.144}, "sites": [["Fr", "1a", 0, 0, 0], ["Sc", "1b", 0, 0, 0.5], ["Se", "2d", "1/3", "2/3", 0.304], ["O", "2d", "1/3", "2/3", 0.1271], ["O", "6g", 0.0678, 0.3486, 0.3646]], "relaxed_in": "r²SCAN", "starting_structure": "a guess, made by putting other elements into another crystal's structure, with its cell estimated from like compounds, by learned potentials and a fit to DFT's volumes"}, "ground_state": {"method": "r²SCAN", "program": "our DFT code", "energy_above_hull_meV_per_atom": 0, "magnetic_order": "none"}, "notes_on_the_results": {"notes": ["Charges from +3 to −1 were calculated, in a supercell of 48 atoms whose images lie 10.5 Å apart. There, at one mean-value k-point, away from Γ, VASP relaxed 18 defect structures with PBEsol, and then, with r²SCAN, the best at each charge that the defect held. A relaxation stops, often at its first step in the second functional, once it is predicted to gain under 4 meV more in the first or 8 meV in the second, and that gain is counted. One that runs out of steps may have up to 50 meV left. The size correction (after Kumagai and Oba) uses a static permittivity of 7.2 to 7.3 by axis. Of two sites it is on the one that is lowest at a charge of −1, by 0.36 eV in PBEsol. Its other charges were started only there, and on another site its levels may differ.", "The defect's levels aren't settled, since at a charge of +3 the whole cell rearranged. Started from the same rearrangement, the perfect supercell gains nothing that matters in PBEsol, so the rearrangement is the defect's own, and reaches too far for this cell.", "The study goes on without counting those runs of the defect, so none of the numbers below is settled. As the Fermi level rises through the gap, the defect's charge goes from +3 to +2, then 0, then −1. (+3/+2) lies 0.41 eV above the valence-band top and 5.80 eV below the conduction-band bottom. (+2/0) lies 1.84 eV above the valence-band top and 4.38 eV below the conduction-band bottom. It takes more than one electron at once, but there the charge +1 lies 0.06 eV higher, so near that a negative U isn't shown. (0/−1) lies 3.23 eV above the valence-band top and 2.98 eV below the conduction-band bottom. A missing state could only deepen the acceptor level.", "At a charge of −1, it has 1 Se at 1.65 Å and 1 Sc at 2.02 Å, where O had 1 Se at 1.65 Å and 1 Sc at 2.09 Å. At a charge of 0, with one unpaired electron and 90% of the atoms' spin on one N and one O, it has 1 O at 1.21 Å, where O had 1 Se at 1.65 Å and 1 Sc at 2.09 Å (of which 1 Sc is now 2.38 Å away and 1 Se is now 2.23 Å away), and lies 1.0 Å off the site, and one O atom has moved 1.2 Å towards the defect's site. At a charge of +2, with one unpaired electron and 90% of the atoms' spin on one N and one O, it has 1 O at 1.31 Å, where O had 1 Se at 1.65 Å and 1 Sc at 2.09 Å (of which 1 Sc is now 2.42 Å away and 1 Se is now 1.95 Å away), and lies 1.0 Å off the site, and one O atom has moved 1.0 Å towards the defect's site. At a charge of +3, it has 1 O at 1.19 Å, where O had 1 Se at 1.65 Å and 1 Sc at 2.09 Å (of which 1 Sc is now 2.48 Å away and 1 Se is now 2.17 Å away), and lies 1.1 Å off the site, and one O atom has moved 1.1 Å towards the defect's site.", "Formation energy, not settled: 4.78 eV with the Fermi level in mid-gap (0.69 eV at the valence-band top and 1.79 eV at the conduction-band bottom), with chemical potentials, counted from the elements at 0 K, of −1.03 eV for N and −0.54 eV for O, in equilibrium with N₂ gas at 1000 K and 1 bar and solid FrSc(SeO₃)₂ (structure by analogy). By these energies the crystal can't form from O₂ at 1000 K and 1 bar (−1.10 eV for O), so the growth that needs the least of that gas is taken, whether or not it is the best.", "At a charge of −1 the defect can capture a hole from the valence-band top, which frees 3.23 eV. Its luminescence isn't settled, since its levels aren't, so these numbers are only for information. The atoms then move, by 13.5 amu^½ Å in mass-weighted distance, and give 1.52 eV to phonons, so the emission peaks at 1.71 eV. Of that relaxation, 0.45 eV is the correction for the cell's size, mostly for the ions' polarisation beyond it. The motion and its forces are only those within the cell. By the forces that set off that motion, the phonons' mean energy is 54 meV, and so the Huang–Rhys factor is 28. That makes the band 0.67 eV wide at half its height in the cold, and 0.76 eV at 300 K. The two states' parabolas cross 0.48 eV up, which is the classical barrier to capture without light. Any error in HSE06's gap passes into these energies.", "At a charge of +3 and +2 at least one starting structure didn't settle, or rearranged the whole cell, and is left out.", "These further numbers aren't settled. Another state at a charge of +3 isn't counted, since the whole cell rearranged. If it is counted, then by r²SCAN's own states, at +3, +2, +1, 0 and −1, (+3/0) lies 2.25 eV above the valence-band top."]}, "run_times": {"this_property": ["Our DFT code, r²SCAN single point (12 atoms, 48 k-points): 10 s on 4 vCPUs (Intel Xeon).", "Our DFT code, HSE06 single point (12 atoms, 32 k-points): 19 s on 16 vCPUs (AMD EPYC).", "Our DFT code, r²SCAN single point with band energies (12 atoms, 144 k-points, bands at 4 k-points): 18 s on 4 vCPUs (Intel Xeon).", "Our DFT code, r²SCAN DFPT Γ-point phonons, permittivity and Born charges with their ground state (12 atoms, 48 k-points, 4×4×4 k-mesh for the field's response in a reduced basis, 128-point k-mesh for the sum of the electric susceptibility): 4.0 min on 16 vCPUs (Intel Xeon).", "pydefect, finite-size charge corrections, 30 runs: 1 to 3 s each on 4 vCPUs, summing to 55 s.", "Its runs, timed or not, include those on the perfect crystal, and any on an element, but not those behind its hull of competing phases."]}}